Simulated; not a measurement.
{"formula": "Ba4AuS3", "space_group": "Pmmm", "property": "orbital make-up of the electronic states", "method": {"name": "r²SCAN+rVV10, with Löwdin's projections of the states", "program": "our DFT code", "known_error": "In our tests on 61 crystals, our DFT code and VASP agreed within 0.05 eV on a centre and 1 point on a share nine times in ten, but another choice of orbitals often changes a share by 10 to 60% of itself, and typically moves a centre by 0.1 eV, or by 0.3 for an early metal's d and 0.7 for a metal's p."}, "notes": ["Our DFT code projects the states on free atoms' orbitals, made orthogonal by Löwdin's method, and our own script averages over energy, so counts and shares are approximate.", "The values leave out spin–orbit coupling."], "caution": "The crystal's structure or ground state is in some doubt; see the notes after the results.", "values": {"filled_shells": null, "shares_at_the_fermi_level_percent": null}, "structure": {"cell": {"a": 4.501, "b": 6.414, "c": 9.268}, "sites": [["Ba", "1a", 0, 0, 0], ["Ba", "1c", 0, 0, 0.5], ["Ba", "2t", 0.5, 0.5, 0.2619], ["Au", "1e", 0, 0.5, 0], ["S", "1g", 0, 0.5, 0.5], ["S", "2s", 0.5, 0, 0.2532]], "relaxed_in": "r²SCAN+rVV10", "starting_structure": "a calculated one from the Open Quantum Materials Database"}, "ground_state": {"method": "r²SCAN+rVV10", "program": "our DFT code", "energy_above_hull_meV_per_atom": 90, "magnetic_order": "ferromagnetic", "kind_of_order_is_decided_in_this_method": false}, "notes_on_the_results": {"notes": ["A run for this analysis departs from the ground state's: a moment differs by 0.35 μB. So one of the two isn't converged, or they are in different states. For that reason its figures, which follow, don't count as the crystal's values. Filled states per atom, of the shells that this analysis covers, with their centre, and in brackets their mean energies around the 10% and the 90% mark: Ba 5p, 6.0 electrons at −14.32 eV (−14.87 to −13.46); Au 5d, 9.8 electrons at −5.17 eV (−5.30 to −5.03); S 3p, 5.5 electrons at −3.45 eV (−4.10 to −2.99). Energies are from the Fermi level, and states are counted down to −12 eV, or −17 for Ba 5p and S 3p. A shell may have gaps between its marks, and a little weight in a distant band can pull either one far out.", "A run for this analysis departs from the ground state's: a moment differs by 0.35 μB. So one of the two isn't converged, or they are in different states. For that reason its figures, which follow, don't count as the crystal's values. States at the Fermi level, per eV and per atom of each element: Ba 5d 0.713, Au 5d 0.031 and S 3p 0.052. So the states there are 70% Ba 5d, 1% Au 5d, 4% S 3p and 25% in other orbitals. The d shell of Ba is wide enough to take in part of its neighbours' states, so its share can be too high. All the states, of both spins, per eV and atom: 0.510 at the Fermi level. Below it they average 0.356 over 0.3 eV and 0.083 over 1.5 eV, and above it 0.881 and 0.570. Within 1.5 eV of the Fermi level, and averaged over about 0.1 eV, that density is highest (1.02) at +0.20 eV, and stays above half of that from −0.03 to +0.68 eV. Unaveraged, it is under 0.002, as in a gap or a very light band, from about −2.69 to −0.49 eV.", "The remaining notes are on the crystal's structure and ground state.", "The magnetic order is undecided, since no order with opposed spins was tried. DFT often gives a metal weak moments that the real one lacks, so this one's may not be real.", "Spin–orbit coupling takes the ground state's density of states at the Fermi level from 0.51 to 0.37 per eV per atom."]}, "run_times": {"this_property": ["Our DFT code, r²SCAN+rVV10 single point with density of states, 8 runs (8 atoms, 1,050-point k-mesh for the density of states, spin-polarised): from 68 s to 3.5 min (both of those: 648 k-points) on 16 vCPUs, summing to 20 min.", "Of these, the runs added for the analysis of the shells (methods run: r²SCAN+rVV10) used 2.9 vCPU-hours.", "Of these, the runs added for the analysis of the Fermi level (methods run: r²SCAN+rVV10) used 2.4 vCPU-hours.", "A calculation may also rest on runs that weren't added for it."]}}